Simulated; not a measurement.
{"formula": "Ca3CoIrO6", "space_group": "C2/c", "property": "electronic permittivity and Born charges", "method": {"name": "HSE06 perturbation theory, with the ions held, on the structure from r²SCAN+U (U = 2.3 eV on Co), in its magnetic order and averaged over that order's domains", "program": "dft", "known_error": "In our tests of HSE06 on 15 magnetic insulators, beside four in which it gave no value or didn't finish, the electronic permittivity was typically 6% from the measured one, and no crystal's mean error was much over 10%, except in two compounds of Eu, whose values were 20 and 51% too high, but no tested crystal had a moment on a 4d or 5d metal."}, "notes": ["The indices and the reflectance, at normal incidence, hold well below the gap and above the vibrations, and the polarisability is by Clausius and Mossotti's relation. A single permittivity is a mean over directions, and the single index and the reflectance follow from the mean electronic permittivity. The principal indices are listed lowest first, and the birefringence is their spread.", "Tensors have x along a and y in the plane of a and b, and a Born tensor is that of the atom at its site's listed position, with a row for each direction of the field. An element's sites are numbered in the structure's order.", "The structure's stability wasn't tested in HSE06.", "The values leave out spin–orbit coupling.", "The remaining notes are on the crystal's structure and ground state.", "With spin–orbit coupling a gap in r²SCAN+U is usually too narrow, so it needn't be nearer the real one than the gap without.", "The magnetic orders were compared without spin–orbit coupling, which is strong on Ir, and can change which is lowest.", "r²SCAN+U can choose the wrong magnetic order, or give one to a crystal that really has none.", "With a U, an order of the d orbitals can distort a crystal far more than it really does."], "caution": "Some of these results are doubtful; see the notes after them.", "values": {"electronic_permittivity": 4.58, "refractive_index": 2.14, "principal_refractive_indices": [2.029, 2.038, 2.341], "birefringence": 0.311, "reflectance_below_the_gap": 0.132, "electronic_polarisability_Å3_per_formula_unit": 17.2, "electronic_permittivity_tensor": [[4.92, 0, 0.65], [0, 4.12, 0], [0.65, 0, 4.71]], "born_charges_e": [{"site": "Ca1", "mean": 2.63, "tensor": [[2.82, 0, -0.32], [0, 2.66, 0], [-0.47, 0, 2.42]]}, {"site": "Ca2", "mean": 2.64, "tensor": [[2.32, 0.07, -0.19], [0.16, 2.83, 0.22], [-0.13, 0.24, 2.77]]}, {"site": "Co", "mean": 1.39, "tensor": [[1.39, 0, 0.21], [0, 1.12, 0], [0.14, 0, 1.66]]}, {"site": "Ir", "mean": 3.4, "tensor": [[4.05, 0.4, 1.69], [0.42, 2.45, -0.38], [1.66, -0.13, 3.71]]}, {"site": "O1", "mean": -2.03, "tensor": [[-2.49, 0.42, -0.02], [0.48, -1.68, -0.22], [0.08, -0.38, -1.93]]}, {"site": "O2", "mean": -2.17, "tensor": [[-2.0, -0.43, -0.49], [-0.57, -2.61, -0.2], [-0.4, -0.22, -1.88]]}, {"site": "O3", "mean": -2.16, "tensor": [[-1.96, -0.12, -0.09], [-0.17, -1.66, 0.61], [-0.21, 0.43, -2.86]]}]}, "structure": {"cell": {"a": 9.066, "b": 9.193, "c": 6.356, "beta": 91.8}, "sites": [["Ca", "4e", 0, 0.1115, 0.25], ["Ca", "8f", 0.1822, 0.4302, 0.3834], ["Co", "4e", 0, 0.7429, 0.25], ["Ir", "4c", 0.25, 0.25, 0], ["O", "8f", 0.0539, 0.3524, 0.0366], ["O", "8f", 0.1231, 0.0822, 0.91], ["O", "8f", 0.2331, 0.3208, 0.7044]], "relaxed_in": "r²SCAN+U (U = 2.3 eV on Co)", "starting_structure": "a calculated one from the Materials Cloud three-dimensional crystals database, as copied in the data set Massive Atomic Diversity"}, "ground_state": {"method": "r²SCAN+U", "program": "dft", "energy_above_hull_meV_per_atom": 28, "magnetic_order": "antiferromagnetic", "kind_of_order_is_decided_in_this_method": false}, "notes_on_the_results": {"notes": ["Where the gap without exact exchange is narrow or closed, as it is here, HSE06's electronic permittivity can be far off.", "The remaining notes are on the crystal's structure and ground state.", "The crystal's relaxation began in space group R-3c with 22 atoms in the primitive cell, and didn't keep that symmetry.", "The magnetic order is undecided, since the lowest states are too close to rank with confidence.", "The gap depends on the order: in r²SCAN+U and on the same k-points, another state, with a net moment of 4.0 μB per formula unit, has a gap that is 0.07 eV narrower.", "The ground state's band edges weren't searched for again with spin–orbit coupling, so its gap with that may be too wide.", "The crystal has moments on Ir, which has no U, and in our tests on such compounds the gap in r²SCAN+U was typically a third of HSE06's."]}, "run_times": {"this_property": ["HSE06 single point (44 atoms, 16 k-points, spin-polarised): 70 min on 16 vCPUs (AMD EPYC).", "HSE06 DFPT permittivity and Born charges with their ground state (44 atoms, 16 k-points, further k-points of its own for the field's response, spin-polarised): 27 min on 32 vCPUs (AMD EPYC).", "Together these used 33 vCPU-hours."]}}